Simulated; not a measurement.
{"formula": "Ti2Se3", "space_group": "P-31c", "property": "relaxed structure and formation energy", "method": {"name": "r²SCAN", "program": "dft", "known_error": "On compounds other than oxides and halides in our tests, it missed measured formation enthalpies by 0.06 eV per atom and volumes by 1.6% on average. Its competing phases and elements may have used any of our builds. Put on one zero, their energies agreed within 0.13 meV per atom in nine of ten, but about one magnetic run in fifty ended in another state."}, "notes": ["A learned potential took the relaxation's first steps, and DFT finished it. No distortion of lower symmetry was looked for, except any that an order of spins or orbitals brings, so the crystal may be unstable against one.", "The hull is built from a list of measured and predicted phases of these elements, in the same method. Most of those were relaxed by a learned potential and then loosely by DFT, which in a few left the potential's cell as it was.", "In our tests the cohesive energies of 22 transition metals missed by 0.4 eV per atom on average, and a compound carries its elements' errors in proportion.", "The states at the Fermi level are averaged over about 0.1 eV.", "A label such as Ti1 counts that element's sites, in the structure's order.", "The formation energy is relative to ω-Ti (lower in r²SCAN than its usual form) and trigonal Se.", "The relaxed crystal is itself among the listed phases, one from the Materials Project.", "Without a U, r²SCAN can turn an insulating sulfide or selenide with moments into a metal, as r²SCAN did GaV₄S₈ in our tests, though most such metals had no gap in HSE06 either.", "r²SCAN can give a metal moments that are too large, or that the real one lacks, and can choose the wrong order."], "caution": "Some of these results are doubtful; see the notes after them.", "values": {"formation_energy_eV_per_atom": -1.356, "energy_above_hull_meV_per_atom": 2, "cohesive_energy_eV_per_atom": 4.75, "band_gap_eV": 0.0, "states_at_fermi_level_per_eV_per_atom": 0.32, "unenhanced_sommerfeld_coefficient_mJ_per_K2_per_mol_of_atoms": 0.75, "density_g_per_cm3": 5.38, "volume_Å3_per_atom": 20.53, "magnetic_order": "antiferromagnetic", "kind_of_order_is_decided_in_this_method": true, "net_moment_μB_per_formula_unit": 0.0, "dimensions_of_bonding": 3, "is_polar": false, "nearest_neighbours_Å": {"Ti–Se": 2.58}, "neighbours": {"Ti1": "6 Se at 2.59 Å [TiSe₆ octahedron]", "Ti2": "6 Se at 2.58 Å and 2 Ti at 2.93 Å [TiSe₆ octahedron]", "Ti3": "6 Se (3 at 2.58 and 3 at 2.62 Å) and 1 Ti at 2.93 Å [TiSe₆ octahedron]", "Se": "4 Ti (2 at 2.58, 1 at 2.59 and 1 at 2.62 Å)"}, "lowest_mixture_of_other_formulas": [{"formula": "Ti5Se8", "space_group": "C2/m", "share_of_atoms": 0.65, "formation_energy_eV_per_atom": -1.353, "structure_is_by_analogy": true}, {"formula": "Ti3Se4", "space_group": "P6_3/m", "share_of_atoms": 0.35, "formation_energy_eV_per_atom": -1.366, "structure_is_from": "the Materials Project"}], "energy_above_that_mixture_meV_per_atom": 2}, "structure": {"cell": {"a": 6.291, "c": 11.982}, "sites": [["Ti", "2b", 0, 0, 0], ["Ti", "2c", "1/3", "2/3", 0.25], ["Ti", "4f", "1/3", "2/3", 0.0052], ["Se", "12i", 0.004, 0.334, 0.6272]], "relaxed_in": "r²SCAN", "before_relaxation": {"source": "a calculated one from the Materials Project", "space_group": "P-31c", "cell": {"a": 6.293, "c": 11.965}, "sites": [["Ti", "2b", 0, 0, 0], ["Ti", "2c", "1/3", "2/3", 0.25], ["Ti", "4f", "1/3", "2/3", 0.0054], ["Se", "12i", 0.0045, 0.3339, 0.6273]]}}, "notes_on_the_results": {"notes": ["Through its 6 Se, Ti1 shares edges with 6 Ti, and corners with 6 Ti (Ti–Se–Ti 131°). Through its 6 Se, Ti2 shares faces with 2 Ti, and corners with 12 Ti (Ti–Se–Ti 131 to 132°). Through its 6 Se, Ti3 shares a face with 1 Ti, edges with 6 Ti, and corners with 3 Ti (Ti–Se–Ti 132°).", "Another structure of this formula, one from OQMD in space group P2_1/m, lies 4 meV per atom below the crystal, which counts as a tie, and its volume is about 2% larger.", "In its magnetic order, a distortion shifts atoms by up to 0.07 Å, which is averaged out in the structure that is given."]}, "run_times": {"relaxation_and_ground_state": ["The learned potential PET-MAD, first guess at the structure, which DFT may not use (20 atoms): 15 s on 4 vCPUs (AMD EPYC).", "r²SCAN single point, 9 runs: from 22 s (20 atoms, 75 k-points, spin-polarised, light settings) to 3.6 min (40 atoms, 75 k-points, spin-polarised, light settings) on 4 vCPUs, summing to 9.9 min.", "r²SCAN single point, 4 runs (spin-polarised): from 3 s (20 atoms, 320 k-points) to 6 s (40 atoms, 96 k-points, light settings) on one H100 GPU, summing to 20 s.", "r²SCAN single point, 2 runs (40 atoms, spin-polarised): 68 s (96 k-points, light settings) and 2.9 min (160 k-points) on 16 vCPUs (AMD EPYC).", "r²SCAN relaxation (20 atoms, 144 k-points, spin-polarised, 4 steps): 3.1 min on 4 vCPUs (Intel Xeon Platinum 8488C).", "r²SCAN relaxation (40 atoms, 54 k-points, spin-polarised, 8 steps): 10 s on one H100 GPU.", "r²SCAN single point with band energies (40 atoms, 160 k-points, bands at 120 k-points, spin-polarised): 9 s on one H100 GPU.", "Together these used 2.0 vCPU-hours and 39 s of an H100."]}}